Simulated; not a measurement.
{"formula": "PuZn3P3", "space_group": "Cmcm", "property": "electric field gradients and quadrupole couplings", "method": {"name": "r²SCAN", "program": "dft", "known_error": "In our tests on 74 crystals, none a known magnet or with a U, 83 quadrupole couplings lay typically 10% from the measured ones, but small ones can be far off, and in four salts with nearly degenerate d orbitals Fe's Mössbauer splittings were mostly 1.6 to 3 times too large."}, "notes": ["The gradients are for atoms at rest. Vzz is the tensor's principal value of largest size. A coupling is the size of eQVzz/h, for the isotope's tabulated quadrupole moment Q (Stone, IAEA, INDC(NDS)-0833, 2021). A site's number counts its element's sites in the structure's order.", "Spin–orbit coupling is left out, which can move the gradients at and beside Pu. In our tests it moved some heavy elements' by next to nothing, and Bi's in Bi₂Se₃ by over half.", "The gradients are those of the magnetic state, whose order, uneven filling of the orbitals or slight distortion can give a site a gradient or an asymmetry that the structure's symmetry forbids. Where it makes a site's atoms differ, the largest is given. An NQR line leaves out the hyperfine field of that order, which would split it.", "The remaining notes are on the crystal's structure and ground state.", "A partly filled 5f shell has several states in r²SCAN, and a calculation can end in one that is up to 0.1 eV per atom above the lowest, with another gap and another ranking of the magnetic orders. An order of the 5f electrons can distort a crystal far more here than it really does: in our tests it strained a cubic one by 3.5%.", "r²SCAN can choose the wrong magnetic order, or give one to a crystal that really has none."], "caution": "The crystal's structure or ground state is in some doubt; see the notes after the results.", "structure": {"cell": {"a": 4.002, "b": 6.933, "c": 19.69}, "sites": [["Pu", "4a", 0, 0, 0], ["Zn", "4c", 0, 0.3715, 0.25], ["Zn", "8f", 0, 0.3368, 0.6292], ["P", "4c", 0, 0.7068, 0.25], ["P", "8f", 0, 0.3321, 0.0861]], "relaxed_in": "r²SCAN", "starting_structure": "a guess, made by putting other elements into another crystal's structure, and relaxing or resizing it with learned potentials"}, "values": {"sites": {"Pu": {"Vzz_1e21_V_per_m2": null}, "Zn1": {"Vzz_1e21_V_per_m2": 14.3, "asymmetry": 0.13, "Vzz_axis": "along c", "isotope": "67Zn", "quadrupole_coupling_size_MHz": 42.2, "highest_NQR_line_MHz": 12.6}, "Zn2": {"Vzz_1e21_V_per_m2": -1.35, "asymmetry": 0.28, "Vzz_axis": "at 14° to its shortest bond (to P)", "isotope": "67Zn", "quadrupole_coupling_size_MHz": 3.99, "highest_NQR_line_MHz": 1.18}, "P1": {"Vzz_1e21_V_per_m2": 2.91, "asymmetry": 0.39}, "P2": {"Vzz_1e21_V_per_m2": -1.42, "asymmetry": 0.34}}}, "ground_state": {"method": "r²SCAN", "program": "dft", "energy_above_hull_meV_per_atom": 0, "magnetic_order": "antiferromagnetic"}, "notes_on_the_results": {"notes": ["In 10²¹ V/m², Vzz comes out as +14.1 (asymmetry 0.35) at Pu. That isn't given as a value, since the f shell may be partly filled, and this calculation can't be relied on for which of its orbitals are filled.", "The remaining notes are on the crystal's structure and ground state.", "The crystal's relaxation began in space group P6_3/mmc with 14 atoms in the primitive cell, and didn't keep that symmetry.", "The ground state's moments on plutonium are the spins alone, without the orbital moments that spin–orbit coupling brings. The real moments on plutonium, and their order, may be quite different, or they may vanish.", "The ground state's band edges weren't searched for again with spin–orbit coupling, so its gap with that may be too wide.", "In r²SCAN, a gap as narrow as this crystal's is often half the real one, or less."]}, "run_times": {"this_property": ["r²SCAN single point with electric field gradients (28 atoms, 100 k-points, spin-polarised): 69 s on 16 vCPUs (Intel Xeon)."]}}